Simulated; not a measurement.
{"formula": "Nb4InB2P", "space_group": "P-6m2", "property": "Bader charges", "method": {"name": "r²SCAN, with Bader's analysis of the density", "program": "our DFT code", "known_error": "In our tests on over 100 crystals, our DFT code's and VASP's mean charges of an element differed by 0.01 e in the median, and by about 0.3 e at most, in perchlorates, where our DFT code's match a calculation with all the electrons."}, "notes": ["Sites are numbered by element in the order of the structure's list, and are given only where an element's atoms differ by 0.05 e or more.", "A Bader charge is not an oxidation state: in a salt it's usually smaller, and in an alloy it also counts how the atoms share the space.", "Our own script averages the atoms' charges, and gives any maximum of the density on a bond between two like atoms of a non-metal or metalloid to those atoms.", "Electrons between the atoms, as in an electride, count as an atom's unless the density has a maximum there."], "values": {"mean_charges_e": {"Nb": 1.26, "In": -0.54, "B": -1.63, "P": -1.24}, "charges_of_unlike_sites_e": {"Nb1": 1.41, "Nb2": 1.1}, "mean_basin_volumes_Å3": {"Nb": 13.9, "In": 24.3, "B": 12.6, "P": 18.1}}, "structure": {"cell": {"a": 3.302, "c": 13.039}, "sites": [["Nb", "2g", 0, 0, 0.3705], ["Nb", "2h", "1/3", "2/3", 0.1814], ["In", "1a", 0, 0, 0], ["B", "2i", "2/3", "1/3", 0.2719], ["P", "1d", "1/3", "2/3", 0.5]], "relaxed_in": "r²SCAN", "starting_structure": "a calculated one from the Open Quantum Materials Database"}, "ground_state": {"method": "r²SCAN", "program": "our DFT code", "energy_above_hull_meV_per_atom": 66, "magnetic_order": "none"}, "run_times": {"this_property": ["Our DFT code, r²SCAN single point with Bader charges (8 atoms, 900 k-points): 19 s on 4 vCPUs (AMD EPYC)."]}}